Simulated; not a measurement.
{"formula": "ScMn3Ni8", "space_group": "P3m1", "property": "relaxed structure and formation energy", "method": {"name": "r²SCAN", "program": "dft", "known_error": "On magnetic metals in our tests, it missed measured formation enthalpies by 0.08 eV per atom and volumes by 2% on average. Its competing phases and elements may have used any of our builds. Put on one zero, their energies agreed within 0.13 meV per atom in nine of ten, but about one magnetic run in fifty ended in another state."}, "notes": ["A learned potential took the relaxation's first steps, and DFT finished it. No distortion of lower symmetry was looked for, except any that an order of spins or orbitals brings, so the crystal may be unstable against one.", "The hull is built from a list of measured and predicted phases of these elements, in the same method. Most of those were relaxed by a learned potential and then loosely by DFT, which in a few left the potential's cell as it was.", "In our tests the cohesive energies of 22 transition metals missed by 0.4 eV per atom on average, and a compound carries its elements' errors in proportion.", "The states at the Fermi level are averaged over about 0.1 eV.", "A label such as Mn1 counts that element's sites, in the structure's order.", "The formation energy is relative to hcp Sc (ferromagnetic in r²SCAN, unlike the real metal; the moments lower that metal by about 40 meV per Sc atom), antiferromagnetic δ-Mn (lower in r²SCAN than its usual form) and ferromagnetic fcc Ni.", "Our list of phases has no other structure of this formula, so none was compared.", "r²SCAN can give a metal moments that are too large, or that the real one lacks, and can choose the wrong order."], "structure": {"cell": {"a": 4.721, "c": 7.689}, "sites": [["Sc", "1a", 0, 0, 0], ["Mn", "1a", 0, 0, 0.3795], ["Mn", "1b", "1/3", "2/3", 0.4965], ["Mn", "1b", "1/3", "2/3", 0.8557], ["Ni", "1c", "2/3", "1/3", 0.4312], ["Ni", "1c", "2/3", "1/3", 0.9322], ["Ni", "3d", 0.4969, 0.5031, 0.1865], ["Ni", "3d", 0.8353, 0.1647, 0.6795]], "relaxed_in": "r²SCAN", "before_relaxation": {"source": "a calculated one from the Alexandria database", "space_group": "P3m1", "cell": {"a": 4.758, "c": 7.712}, "sites": [["Sc", "1a", 0, 0, 0], ["Mn", "1a", 0, 0, 0.3799], ["Mn", "1b", "1/3", "2/3", 0.4968], ["Mn", "1b", "1/3", "2/3", 0.8568], ["Ni", "1c", "2/3", "1/3", 0.4324], ["Ni", "1c", "2/3", "1/3", 0.9332], ["Ni", "3d", 0.4967, 0.5033, 0.1876], ["Ni", "3d", 0.8356, 0.1644, 0.6802]]}}, "values": {"formation_energy_eV_per_atom": -0.257, "energy_above_hull_meV_per_atom": 48, "cohesive_energy_eV_per_atom": 4.5, "band_gap_eV": 0.0, "states_at_fermi_level_per_eV_per_atom": 1.0, "unenhanced_sommerfeld_coefficient_mJ_per_K2_per_mol_of_atoms": 2.35, "density_g_per_cm3": 7.6, "volume_Å3_per_atom": 12.37, "magnetic_order": "ferromagnetic", "kind_of_order_is_decided_in_this_method": true, "net_moment_μB_per_formula_unit": 15.98, "dimensions_of_bonding": 3, "is_polar": true, "nearest_neighbours_Å": {"Ni–Ni": 2.32, "Mn–Ni": 2.67, "Sc–Ni": 2.76}, "neighbours": {"Sc": "12 Ni (6 at 2.76, 3 at 2.78 and 3 at 2.81 Å) and 4 Mn (1 at 2.92 and 3 at 2.94 Å)", "Mn1": "12 Ni (3 at 2.67, 3 at 2.75 and 6 at 2.79 Å), 3 Mn at 2.87 Å and 1 Sc at 2.92 Å", "Mn2": "12 Ni (3 at 2.73, 6 at 2.75 and 3 at 2.77 Å) and 4 Mn (1 at 2.76 and 3 at 2.87 Å)", "Mn3": "12 Ni (6 at 2.72, 3 at 2.79 and 3 at 2.87 Å), 1 Mn at 2.76 Å and 3 Sc at 2.94 Å", "Ni1": "6 Ni (3 at 2.34 and 3 at 2.36 Å) and 6 Mn (3 at 2.75 and 3 at 2.77 Å) [icosahedron]", "Ni2": "6 Ni (3 at 2.38 and 3 at 2.40 Å), 3 Sc at 2.78 Å and 3 Mn at 2.79 Å [icosahedron]", "Ni3": "6 Ni at 2.32 to 2.41 Å, 4 Mn (1 at 2.73, 2 at 2.79 and 1 at 2.87 Å) and 2 Sc at 2.76 Å [icosahedron]", "Ni4": "6 Ni at 2.33 to 2.39 Å, 5 Mn (1 at 2.67, 2 at 2.72 and 2 at 2.75 Å) and 1 Sc at 2.81 Å [icosahedron]"}, "lowest_mixture_of_other_formulas": [{"formula": "ScMnNi4", "space_group": "F-43m", "share_of_atoms": 0.5, "formation_energy_eV_per_atom": -0.378, "structure_is_from": "Alexandria"}, {"formula": "MnNi3", "space_group": "Pm-3m", "share_of_atoms": 0.333, "formation_energy_eV_per_atom": -0.203, "structure_is_from": "the Materials Project"}, {"formula": "MnNi", "space_group": "Pm-3m", "share_of_atoms": 0.167, "formation_energy_eV_per_atom": -0.292, "structure_is_from": "the Materials Project"}], "energy_above_that_mixture_meV_per_atom": 48}, "run_times": {"relaxation_and_ground_state": ["The learned potential PET-OMat, first guess at the structure, which DFT may not use (12 atoms): 10 s on 4 vCPUs (AMD EPYC).", "r²SCAN single point, 6 runs (12 atoms, spin-polarised): from 12 s (75 k-points) to 54 s (375 k-points, light settings) on 4 vCPUs, summing to 3.7 min.", "r²SCAN single point, 20 runs (spin-polarised): from 8 s (12 atoms, 500 k-points, light settings) to 2.5 min (24 atoms, 288 k-points, light settings) on 16 vCPUs, summing to 20 min.", "r²SCAN relaxation, 3 runs (spin-polarised, 5 steps): from 15 s to 34 s (both of those: 12 atoms, 288 k-points) on 16 vCPUs, summing to 70 s.", "r²SCAN single point with band energies (12 atoms, 864 k-points, bands at 190 k-points, spin-polarised): 61 s on 16 vCPUs (Intel Xeon).", "Together these used 6.0 vCPU-hours."]}}